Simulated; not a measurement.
{"molecule": "GaH2(NMe3)", "what": "The cross section and rate for the ionisation of dihydrido(trimethylamine)gallium by electrons, with its polarisability, in the gas", "formula": "C3H11GaN", "ligands": {"NMe3": "trimethylamine"}, "about": "Each species is calculated as one molecule in vacuum, in its lowest form found. Molecules are chosen to fill series, and some have never been made.", "series": ["The ions of MH2(NMe3), in the gas", "The ions of Ga(NMe3)X2, in the gas", "The ions of GaH2L (L neutral), in the gas", "The ions of GaHₙ(NMe3), in the gas"], "method": {"structure": "The lowest form found of the neutral, a doublet, from starts that the learned potential OrbMol-v2 proposed. It was relaxed in ωB97X-D3(BJ), in PySCF.", "cross_section": "The binary-encounter-Bethe (BEB) model of Kim and Rudd (Phys. Rev. A 50, 3954), a formula with no fitted constant, on the binding and kinetic energies of Hartree–Fock orbitals from PySCF 2.15.1. Those are in def2-TZVP. The level with the largest share (99%) of the orbital that ωB97X-D3(BJ)'s ion lacks is moved to ωB97M-V's vertical ionisation energy, as is any that lies above that, and the others keep Hartree–Fock's energies, which are often too deep. The rates depend strongly on those levels, so they're rougher than the peak. It's the total over all the ions that a collision gives, but leaves out excitation followed by autoionisation. Orbitals of like energies are listed together. Atoms beyond Ne have that basis uncontracted, and SBKJC core potentials, after Huo and Kim (Chem. Phys. Lett. 319, 576). Ionisation from those cores is left out.", "on_G₀W₀'s_levels": "The same sum, on ωB97X-D3(BJ)'s orbitals in that basis, with their binding energies from PySCF's G₀W₀ (density-fitted, by analytic continuation), and with no level moved. Each estimates a band of the photoelectron spectrum, without spin–orbit coupling, though beyond about 20 eV a real band often breaks up into satellites. Levels that DFT puts deeper than 40 eV only keep DFT's energies, and are marked so. A level's make-up is Löwdin's, in the free atoms' orbitals. Each spin has levels of its own, which only roughly stand for the ion's multiplets.", "dipole_and_polarisability": "ωB97M-V without its VV10 term, in PySCF, with all electrons in x2c-TZVPPall and diffuse functions. The polarisability is the electronic part alone, from the dipole in small static fields."}, "checks_against_measurements": ["On 13 measured peak cross sections of main-group molecules (etchants, CO2 and halides of Si, Ga, Ge and Sn), BEB on Hartree–Fock's levels is off by a mean of 1.54 Å² (20.6%), and it misses the limits that were set beforehand (20% in values, 50% in their differences, and 85% of those with the right sign). Its mean signed error is -9.8%, and its largest is 3.71 Å². Its differences between related molecules are 38% off, and 10 of the 11 that are clearly not zero have the right sign. On those 13, BEB on G₀W₀'s levels is off by 22.7%, and misses the limits too. On 7 more (alcohols, oxides of nitrogen and C2H2), which are too few to judge, the two are off by 12.5% and 20.6%, or 16.1% and 19.5% with a rough value for SiMe4.", "The rates, and the cross sections away from the peak, aren't checked.", "On 240 measured photoelectron bands up to 20 eV, of 50 small closed-shell molecules with no metal (matched in order), G₀W₀ is off by a mean of 0.24 eV (1.6%) and at most 1.0 eV, which passes the limit of 3% that was set beforehand. On 58 measured first bands of closed shells, many with heavy atoms, G₀W₀ is off by a mean of 0.15 eV (1.3%) and at most 0.5 eV, which passes the limit of 3% that was set beforehand. Radicals' aren't checked.", "On 16 measured polarisabilities (of hydrides, halides, three metallocenes and OsO4), ωB97M-V is off by a mean of 0.31 Å³ (3.6%), which passes the limit of 6% that was set beforehand, as do its trends. It had no case like this one, so this counts as unchecked."], "vertical_ionisation_energy_eV": {"ωB97M-V": 6.29, "PBE0-D3(BJ)": 6.33, "r²SCAN-D4": 6.46, "B2GP-PLYP-D3(BJ)": 6.27, "CCSD(T)": 6.31}, "Hartree–Fock_orbitals_[binding_eV,kinetic_eV,electrons]": [[6.7, 17.8, 1, "moved to the ionisation energy"], [10.2, 20.5, 1], [10.7, 20.3, 1], [11.4, 39.6, 1], [11.6, 41.0, 1], [14.0, 22.6, 1], [14.6, 35.2, 4], [14.8, 21.6, 1], [14.9, 29.6, 2], [15.8, 27.9, 4], [18.1, 31.3, 4], [19.1, 26.8, 2], [23.0, 39.4, 2], [26.8, 37.5, 4], [30.5, 350.6, 10], [34.8, 48.4, 2], [121.7, 166.8, 6], [177.7, 88.6, 2], [306.8, 435.9, 6], [425.0, 601.9, 2]], "BEB_cross_section_Å²": {"8 eV": 0.495, "10 eV": 1.01, "12 eV": 1.68, "15 eV": 2.86, "20 eV": 5.72, "30 eV": 10.0, "50 eV": 13.6, "70 eV": 14.3, "100 eV": 13.9, "200 eV": 11.1, "500 eV": 6.67, "1000 eV": 4.12}, "its_peak": {"eV": 72, "Å²": 14.3}, "BEB_rate_coefficient_for_Maxwellian_electrons_m³_per_s": {"kT = 2 eV": {"value": 1.3e-15, "with_the_methods'_highest_and_lowest_ionisation_energies": [1.1e-15, 1.3e-15]}, "kT = 3 eV": {"value": 5.7e-15, "with_the_methods'_highest_and_lowest_ionisation_energies": [5.3e-15, 5.7e-15]}, "kT = 5 eV": {"value": 2.5e-14, "with_the_methods'_highest_and_lowest_ionisation_energies": [2.4e-14, 2.5e-14]}, "kT = 10 eV": {"value": 1.1e-13, "with_the_methods'_highest_and_lowest_ionisation_energies": [1.1e-13, 1.1e-13]}}, "on_G₀W₀'s_levels": {"G₀W₀_levels_[binding_eV,kinetic_eV,electrons,make-up]": [[6.4, 19.4, 1, "67% Ga 4p"], [9.7, 22.6, 1, "61% H 1s, 35% Ga 4p"], [10.2, 22.8, 1, "63% H 1s, 33% Ga 4p"], [10.5, 43.9, 2, "47% N 2p, 30% H 1s"], [13.3, 24.6, 1, "41% H 1s, 34% Ga 4s"], [13.8, 22.8, 1, "42% Ga 4s, 41% H 1s"], [13.8, 35.2, 4, "49% C 2p, 30% H 1s"], [14.1, 30.3, 2, "58% C 2p, 40% H 1s"], [15.0, 28.7, 4, "60% C 2p, 35% H 1s"], [16.9, 32.5, 4, "49% C 2p, 23% H 1s"], [17.5, 27.0, 2, "42% C 2p, 26% N 2p"], [20.7, 42.2, 2, "36% H 1s, 24% C 2s"], [23.9, 86.6, 1, "40% C 2s, 25% H 1s"], [23.9, 108.3, 2, "37% C 2s, 24% H 1s"], [23.9, 120.8, 1, "35% C 2s, 26% Ga 3d"], [24.7, 294.3, 4, "81% Ga 3d"], [24.7, 345.0, 6, "97% Ga 3d"], [29.8, 47.8, 2, "44% N 2s, 24% C 2s"], [103.8, 165.7, 6, "100% Ga 3p", "DFT's"], [154.7, 87.9, 2, "99% Ga 3s", "DFT's"], [280.8, 435.5, 6, "99% C 1s", "DFT's"], [393.9, 601.4, 2, "100% N 1s", "DFT's"]], "BEB_cross_section_Å²": {"8 eV": 0.427, "10 eV": 0.929, "12 eV": 1.76, "15 eV": 3.19, "20 eV": 6.51, "30 eV": 11.2, "50 eV": 15.0, "70 eV": 15.7, "100 eV": 15.2, "200 eV": 12.1, "500 eV": 7.32, "1000 eV": 4.54}, "its_peak": {"eV": 72, "Å²": 15.7}, "BEB_rate_coefficient_for_Maxwellian_electrons_m³_per_s": {"kT = 2 eV": 1.2e-15, "kT = 3 eV": 5.9e-15, "kT = 5 eV": 2.8e-14, "kT = 10 eV": 1.2e-13}, "agreement": "Its first level, at 6.39 eV, is 2% above ωB97M-V's vertical ionisation energy. Its peak is 9% above that on Hartree–Fock's levels, and its rate at kT = 3 eV is 4% above theirs."}, "in_ωB97M-V": {"dipole_moment_D": 4.7, "mean_polarisability_Å³": 13.6}, "atoms_in_ωB97X-D3(BJ)_Å": "Ga 0.000 0.000 0.000; H 0.567 -1.351 -0.638; H 0.592 0.494 1.400; C 2.519 1.129 -1.052; N 1.083 1.375 -1.258; C 0.716 1.125 -2.660; C 0.737 2.750 -0.869; H 2.765 1.286 0.007; H 3.129 1.809 -1.675; H 2.750 0.088 -1.314; H -0.363 1.284 -2.788; H 0.948 0.081 -2.913; H 1.269 1.799 -3.339; H 1.291 3.485 -1.480; H 0.983 2.898 0.192; H -0.342 2.906 -1.002", "run_times": ["ωB97X-D3(BJ) relaxations of a neutral species, with its vibrations, and its single points in four functionals and with spin–orbit coupling, and its ions at that structure, its Hartree–Fock orbitals and its dipole in small fields, in PySCF (16 atoms): 411 s on 8 vCPUs (AMD EPYC).", "ωB97X-D3(BJ) single points of a neutral and its cation, with the neutral's Hartree–Fock orbitals and G0W0 levels, in PySCF (16 atoms): 162 s on 4 vCPUs (AMD EPYC)."]}